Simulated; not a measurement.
{"formula": "La5Mg4Al4", "space_group": "I4/m", "property": "Bader charges", "method": {"name": "r²SCAN, with Bader's analysis of the density", "program": "our DFT code", "known_error": "In our tests on over 100 crystals, our DFT code's and VASP's mean charges of an element differed by 0.01 e in the median, and by about 0.3 e at most, in perchlorates, where our DFT code's match a calculation with all the electrons."}, "notes": ["Sites are numbered by element in the order of the structure's list, and are given only where an element's atoms differ by 0.05 e or more.", "A Bader charge is not an oxidation state: in a salt it's usually smaller, and in an alloy it also counts how the atoms share the space.", "Our own script averages the atoms' charges, and gives any maximum of the density on a bond between two like atoms of a non-metal or metalloid to those atoms.", "Electrons between the atoms, as in an electride, count as an atom's unless the density has a maximum there."], "caution": "The crystal's structure or ground state is in some doubt; see the notes after the results.", "values": {"mean_charges_e": {"La": 0.99, "Mg": 1.15, "Al": -2.39}, "charges_of_unlike_sites_e": {"La1": 0.69, "La2": 1.07}, "mean_basin_volumes_Å3": {"La": 29.4, "Mg": 10.9, "Al": 43.1}}, "structure": {"cell": {"a": 12.472, "c": 4.663}, "sites": [["La", "2a", 0, 0, 0], ["La", "8h", 0.2954, 0.3654, 0], ["Mg", "8h", 0.1045, 0.5747, 0], ["Al", "8h", 0.0532, 0.2585, 0]], "relaxed_in": "r²SCAN", "starting_structure": "a calculated one from the Alexandria database"}, "ground_state": {"method": "r²SCAN", "program": "our DFT code", "energy_above_hull_meV_per_atom": 76, "magnetic_order": "ferromagnetic", "kind_of_order_is_decided_in_this_method": false}, "notes_on_the_results": {"notes": ["The remaining notes are on the crystal's structure and ground state.", "The magnetic order is undecided, since the lowest states are too close to rank with confidence. DFT often gives a metal weak moments that the real one lacks, so this one's may not be real."]}, "run_times": {"this_property": ["Our DFT code, r²SCAN single point with Bader charges, 2 runs (13 atoms, 320 k-points, spin-polarised): 46 to 55 s each on 16 vCPUs (AMD EPYC)."]}}